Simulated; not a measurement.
{"formula": "K4Mo5O15(SeO3)2·2H2O", "space_group": "C2", "property": "relaxed structure and formation energy", "method": {"name": "r²SCAN", "program": "dft", "known_error": "On oxides and halides in our tests, it missed measured formation enthalpies by 0.07 eV per atom and volumes by 1% on average. Its competing phases and elements may have used any of our builds. Put on one zero, their energies agreed within 0.13 meV per atom in nine of ten, but about one magnetic run in fifty ended in another state."}, "notes": ["The hull is built from a list of measured and predicted phases of these elements, in the same method. Most of those were relaxed by a learned potential and then loosely by DFT, which in a few left the potential's cell as it was.", "In our tests the cohesive energies of 22 transition metals missed by 0.4 eV per atom on average, and a compound carries its elements' errors in proportion.", "A label such as K1 counts that element's sites, in the structure's order.", "Our list of phases has no other structure of this formula, so none was compared.", "In a wide-gap oxide of Ti, V, Nb, Ta, Mo or W, the gap in r²SCAN is typically 0 to 15% below the measured edge of absorption, by our tests."], "structure": {"cell": {"a": 19.359, "b": 10.112, "c": 11.915, "beta": 108.73}, "sites": [["K", "4c", 0.0097, 0, 0.24], ["K", "4c", 0.1711, 0.1854, 0.7769], ["K", "4c", 0.1795, 0.7874, 0.9202], ["K", "4c", 0.1872, 0.2432, 0.4174], ["Mo", "2a", 0, 0.6666, 0], ["Mo", "2b", 0, 0.3662, 0.5], ["Mo", "4c", 0.1007, 0.1505, 0.0453], ["Mo", "4c", 0.101, 0.8838, 0.5623], ["Mo", "4c", 0.1476, 0.5633, 0.6295], ["Mo", "4c", 0.1492, 0.4665, 0.1103], ["H", "4c", 0.2016, 0.8063, 0.2231], ["H", "4c", 0.1693, 0.7373, 0.3745], ["H", "4c", 0.2036, 0.6109, 0.3424], ["H", "4c", 0.2211, 0.9353, 0.1705], ["Se", "4c", 0.0087, 0.3797, 0.8275], ["Se", "4c", 0.0198, 0.6511, 0.3341], ["O", "2a", 0, 0.0994, 0], ["O", "2b", 0, 0.9274, 0.5], ["O", "4c", 0.0358, 0.7711, 0.919], ["O", "4c", 0.043, 0.2618, 0.4298], ["O", "4c", 0.0565, 0.6966, 0.6308], ["O", "4c", 0.0587, 0.4906, 0.9309], ["O", "4c", 0.0585, 0.2416, 0.8568], ["O", "4c", 0.0595, 0.334, 0.1156], ["O", "4c", 0.061, 0.5409, 0.4445], ["O", "4c", 0.0715, 0.7868, 0.3757], ["O", "4c", 0.0785, 0.424, 0.6357], ["O", "4c", 0.0819, 0.6034, 0.1244], ["O", "4c", 0.1181, 0.9428, 0.7053], ["O", "4c", 0.1296, 0.0927, 0.1888], ["O", "4c", 0.1344, 0.0385, 0.9687], ["O", "4c", 0.1395, 1.0016, 0.4986], ["O", "4c", 0.1678, 0.2953, 0.0565], ["O", "4c", 0.1685, 0.7406, 0.5863], ["O", "4c", 0.1915, 0.5715, 0.779], ["O", "4c", 0.1921, 0.4509, 0.2608], ["O", "4c", 0.2056, 0.4773, 0.5745], ["O", "4c", 0.2122, 0.842, 0.1544], ["O", "4c", 0.209, 0.5573, 0.0617], ["O", "4c", 0.213, 0.7045, 0.3598]], "relaxed_in": "r²SCAN", "before_relaxation": {"source": "a measured one from the Crystallography Open Database", "space_group": "C2", "cell": {"a": 19.221, "b": 10.078, "c": 11.832, "beta": 106.59}, "sites": [["K", "4c", 0.0092, 0, 0.2474], ["K", "4c", 0.177, 0.1904, 0.7719], ["K", "4c", 0.1798, 0.7808, 0.906], ["K", "4c", 0.1837, 0.2362, 0.4028], ["Mo", "2a", 0, 0.6573, 0], ["Mo", "2b", 0, 0.3593, 0.5], ["Mo", "4c", 0.1002, 0.1429, 0.0385], ["Mo", "4c", 0.1006, 0.8781, 0.555], ["Mo", "4c", 0.1461, 0.5571, 0.6205], ["Mo", "4c", 0.1485, 0.459, 0.103], ["H", "4c", 0.1709, 0.7992, 0.1596], ["H", "4c", 0.1985, 0.7432, 0.3508], ["H", "4c", 0.211, 0.6111, 0.3689], ["H", "4c", 0.2124, 0.9109, 0.1709], ["Se", "4c", 0.0089, 0.3729, 0.8262], ["Se", "4c", 0.0197, 0.6451, 0.3325], ["O", "2a", 0, 0.0913, 0], ["O", "2b", 0, 0.922, 0.5], ["O", "4c", 0.0369, 0.763, 0.9186], ["O", "4c", 0.0427, 0.2533, 0.427], ["O", "4c", 0.0562, 0.691, 0.6277], ["O", "4c", 0.0573, 0.483, 0.929], ["O", "4c", 0.0586, 0.2365, 0.8526], ["O", "4c", 0.0606, 0.3255, 0.1159], ["O", "4c", 0.0608, 0.534, 0.4407], ["O", "4c", 0.0707, 0.7816, 0.3696], ["O", "4c", 0.0776, 0.4156, 0.6321], ["O", "4c", 0.0822, 0.5976, 0.1236], ["O", "4c", 0.119, 0.9412, 0.6963], ["O", "4c", 0.1287, 0.0823, 0.1803], ["O", "4c", 0.1332, 0.0301, 0.9591], ["O", "4c", 0.1386, 0.9936, 0.4853], ["O", "4c", 0.1679, 0.2863, 0.0466], ["O", "4c", 0.1686, 0.7352, 0.5759], ["O", "4c", 0.1891, 0.564, 0.7673], ["O", "4c", 0.194, 0.442, 0.2492], ["O", "4c", 0.2044, 0.4714, 0.5636], ["O", "4c", 0.2055, 0.8347, 0.142], ["O", "4c", 0.207, 0.5509, 0.0493], ["O", "4c", 0.2308, 0.6854, 0.3721]]}}, "values": {"formation_energy_eV_per_atom": -1.815, "energy_above_hull_meV_per_atom": 2, "cohesive_energy_eV_per_atom": 4.74, "band_gap_eV": 3.14, "gap_is_direct": true, "least_direct_gap_eV": 3.14, "density_g_per_cm3": 3.51, "volume_Å3_per_atom": 14.53, "magnetic_order": "none", "dimensions_of_bonding": 3, "is_polar": true, "nearest_neighbours_Å": {"H–O": 0.97, "Se–O": 1.67, "Mo–O": 1.71, "K–O": 2.66}, "neighbours": {"K1": "10 O at 2.73 to 3.41 Å [2 more O at 3.83 to 3.93 Å]", "K2": "7 O at 2.66 to 3.17 Å [1 more O at 3.53 Å]", "K3": "8 O (7 at 2.71 to 2.91 and 1 at 3.44 Å) [1 more O at 3.62 Å]", "K4": "8 O (7 at 2.76 to 3.01 and 1 at 3.38 Å) [1 more O at 3.77 Å]", "Mo1, Mo2, Mo3 and Mo4": "6 O (4 at 1.71 to 1.93 and 2 at 2.28 to 2.39 Å) [MoO₆ octahedron, uneven bonds, angles 69 to 105°]", "Mo5": "6 O (2 at 1.71, 2 at 1.94 to 1.96 and 2 at 2.22 to 2.31 Å, the nearest two 105° apart) [MoO₆ octahedron, uneven bonds, angles 71 to 105°]", "Mo6": "6 O (4 at 1.72 to 1.95 and 2 at 2.21 to 2.30 Å) [MoO₆ octahedron, uneven bonds, angles 71 to 104°]", "H1, H2 and H3": "1 O at 0.97 Å, facing 1 O at 1.86 to 1.96 Å (O–H···O 159 to 169°)", "H4": "1 O at 0.97 Å, facing 1 O at 2.11 Å (O–H···O 140°)", "Se1 and Se2": "3 O at 1.67 to 1.73 Å [SeO₃ trigonal pyramid]", "O1 and O2": "2 Mo at 1.91 to 1.92 Å (149 to 153° apart) and 2 K at 2.98 to 3.25 Å", "O3 and O14": "1 Mo at 1.72 Å and 2 K at 2.75 to 3.01 Å", "O4, O16 and O21": "1 Mo at 1.71 to 1.72 Å and 2 K (1 at 2.85 to 2.97 and 1 at 3.29 to 3.41 Å)", "O5, O6, O8 and O9": "1 Se at 1.71 to 1.73 Å and 2 Mo at 2.21 to 2.39 Å", "O7": "1 Se at 1.67 Å, 1 Mo at 2.32 Å (Se–O–Mo 122°) and 2 K at 2.70 and 2.84 Å", "O10": "1 Se at 1.68 Å, 1 Mo at 2.33 Å (Se–O–Mo 125°) and 1 K at 2.73 Å", "O11 and O17": "2 Mo at 1.92 to 1.96 Å (121 to 124° apart) and 1 K at 2.88 to 3.15 Å", "O12": "2 Mo at 1.90 and 1.95 Å (126° apart)", "O13 and O15": "1 Mo at 1.71 to 1.73 Å and 3 K at 2.69 to 3.11 Å", "O18": "2 Mo at 1.91 and 1.94 Å (123° apart) and 1 K at 2.81 Å", "O19 and O20": "1 Mo at 1.71 to 1.72 Å and 1 K at 2.81 to 2.83 Å", "O22": "2 H at 0.97 Å (106° apart) and 2 K at 2.66 and 2.71 Å (K–O–K 95°)", "O23": "1 Mo at 1.72 Å and 3 K (1 at 2.81, 1 at 2.82 and 1 at 3.44 Å)", "O24": "2 H at 0.97 Å (105° apart) and 2 K at 2.76 and 3.17 Å (K–O–K 96°)"}, "shortest_distances_of_other_pairs_Å": {"Mo–Mo": 3.35, "K–Mo": 3.66, "K–Se": 3.69, "K–K": 3.92}, "lowest_mixture_of_other_formulas": [{"formula": "K2Mo2O5(SeO3)2", "space_group": "Pnma", "share_of_atoms": 0.447, "formation_energy_eV_per_atom": -1.741, "structure_is_from": "the Materials Project"}, {"formula": "K2Mo4O13", "space_group": "Pbca", "share_of_atoms": 0.25, "formation_energy_eV_per_atom": -2.191, "structure_is_from": "the Materials Project"}, {"formula": "H2O", "space_group": "Cmc2_1", "share_of_atoms": 0.158, "formation_energy_eV_per_atom": -1.045, "structure_is_from": "the Materials Project"}, {"formula": "K2Mo2O7", "space_group": "P-1", "share_of_atoms": 0.145, "formation_energy_eV_per_atom": -2.25, "structure_is_from": "the Materials Project"}], "energy_above_that_mixture_meV_per_atom": 2}, "measured": ["Measured at an unlisted temperature: a = 19.221 Å, b = 10.078 Å, c = 11.832 Å and β = 106.59° (Kong et al., Dalton Transactions, 2012; COD 7018905). The relaxed volume is 0.6% larger. In the measured cell, the relaxed fractional coordinates put the farthest atom 0.81 Å from its measured place.", "Measured: volume 14.45 Å³/atom (293 K, diffraction)."], "notes_on_the_results": {"notes": ["DFT reaches this structure both by itself and after a learned potential has taken the relaxation's first steps. No distortion of lower symmetry was looked for, except any that an order of spins or orbitals brings, so the crystal may be unstable against one.", "Through their 6 O, Mo1, Mo2, Mo5 and Mo6 each share edges with 2 Mo, and corners with 2 Se. Through their 6 O, Mo3 and Mo4 each share an edge with 1 Mo, and corners with 1 Mo (Mo–O–Mo 149 to 153°) and 2 Se. Through its 3 O, each Se shares corners with 5 Mo. That count leaves out K.", "The formation energy is relative to bcc K, bcc Mo, H₂ molecules, trigonal Se and O₂ molecules.", "No moments survive from a start with parallel spins.", "The band gap is direct, at the zone-boundary point k = (1, 0, 0). The valence bands are as high at Γ, to within 0.01 eV. Here k is in the reciprocal axes of the conventional cell."]}, "run_times": {"relaxation_and_ground_state": ["The learned potential PET-MAD, first guess at the structure, which DFT may not use (76 atoms): 43 s on 4 vCPUs (AMD EPYC).", "r²SCAN single point, 2 runs (76 atoms): 33 s (12 k-points, spin-polarised) and 48 s (48 k-points) on 16 vCPUs (AMD EPYC).", "r²SCAN single point (76 atoms, 15 k-points, spin-polarised): 4 s on one H100 GPU.", "r²SCAN relaxation (76 atoms, 12 k-points, 8 steps): 75 s on 16 vCPUs (Intel Xeon).", "r²SCAN relaxation (76 atoms, 9 k-points, 14 steps): 9 s on one H100 GPU.", "r²SCAN single point with band energies, 2 runs (76 atoms, 12 k-points): 5 s (bands at 18 k-points) and 5 s (bands at 32 k-points) on one H100 GPU.", "Together these used 44 vCPU-minutes and 22 s of an H100."]}}